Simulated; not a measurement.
{"material": "amorphous SiO₂/largely crystalline HfO₂ with an oxide layer of Ba", "family": "dipole layers between amorphous silica and largely crystalline hafnia", "design": {"dopant": "Ba", "codopant": null, "share": 50}, "added_cations_1e14_per_cm2": {"Ba": 7.26}, "method": "Learned potentials made this structure. NEP89 quenched the two films, and PET-MAD relaxed them, and then, with every mass set to 25 u, melted the middle of the stack at 5000 K, held it at 3200 K for 4.5 ps, cooled it to 1400 K in 9 ps and then to 100 K, and relaxed it. r²SCAN at 500 eV (PAW, Γ point, dipole correction) then relaxed it for up to 12 steps, towards 0.12 eV/Å. Atoms tagged 0 stayed where the potentials put them, and those tagged 2 moved as one body. The undoped stacks' and crystalline oxides' values were calculated beforehand in the DFT code, with the same PAW files. A threshold shift is the vacuum step of a blank, which is the same stack with a layer of HfO₂, less this stack's.", "check_against_measurements": "This method missed its check: for six elements, differences between mean shifts were 0.32 V off, where 0.25 was allowed and predicting no change gives 0.44. That supports a large change's direction, and not its size. The other quantities are unchecked. No measured shift was compared for Ba.", "limits": "There is no silicon channel, gate metal or fixed charge, and the layer was put at the interface by hand. The potentials have no explicit long-range electrostatics. PET-MAD's energies favour large dipoles more than r²SCAN's do, so it probably exaggerates differences between layers. The slab's free faces can set its gap. The melt's height is fixed by an assumed volume for each oxide, which the added thickness mostly repeats.", "note": "This is one small glass. Its step scatters from glass to glass by 0.6 to 1.2 V, depending on the layer, so only the mean of many is a prediction. A state's shares are as the DFT code divides it among the atoms, and another division would give other shares.", "zero_of_the_shifts": "The blank only adds HfO₂ to HfO₂, which should shift nothing, yet its vacuum step lies 0.26 ± 0.05 V from that of the stack with no layer, for an unknown cause. So the zero of these shifts is unsure by about that much, and those from the blank were mostly more negative than the measured ones.", "threshold_shift_of_all_cells_V": {"mean": -1.329, "standard_error": 0.079, "cells": 126, "mean_from_the_stack_with_no_layer": -1.066}, "r2SCAN": {"vacuum_step_hafnia_less_silica_eV": 0.04, "slab_gap_eV": 4.096, "highest_filled_state_shares": {"O": 0.94, "Si": 0.03, "Hf": 0.0, "Ba": 0.03}, "lowest_empty_state_shares": {"O": 0.68, "Si": 0.2, "Hf": 0.03, "Ba": 0.09}, "threshold_shift_V": -0.956, "largest_force_left_eV_per_angstrom": 0.26, "dopants": {"Ba": {"effective_coordination_number": 5.24, "oxygen_bond_angstrom": 2.69, "share_of_its_oxygens_on_Si": 0.63, "share_of_its_oxygens_on_Hf": 0.46}}, "Si_O_Si_bridges": 42, "oxygens_on_one_Si": 12, "O_O_bonds": 0}, "structure_from_the_learned_potentials": {"cell_angstrom": [10.5, 10.5, 30.0], "elements": "O O O O O O O O O O Si O O Si O Si O Si Si Si O O Si O Si Si O O O O O O O O O Si Si Si Si O O O O Si Si Si Si O O O O O O Si O Si Si Si O Si Si O O O Si O O O O O O O O O Hf O O Hf O O O O Hf Hf O Hf Hf O O O O O O O Hf Hf Hf O O O Hf O O O O Hf O O O O O Hf Hf O O O O Hf O O O Hf Hf O O Hf Hf O O O Hf O Hf O O Hf Hf O Hf O Hf O O O O Ba Ba O O Ba O Ba Ba Ba Ba O O O O Ba", "tags": "1111110101100110011011001100011111101000000011001010110101000101010000002122121222221111211211111221122111122212122222112121221122222111112122111111111111111111", "positions_angstrom": [[7.749, 2.36, 14.999], [2.794, 6.388, 16.573], [9.488, 9.698, 10.881], [1.408, 0.025, 10.261], [7.017, 6.467, 13.336], [9.134, 4.303, 16.118], [4.453, 9.65, 6.888], [7.423, 9.551, 12.412], [8.537, 1.467, 6.44], [9.105, 6.187, 11.454], [0.232, 7.896, 14.117], [7.376, 3.233, 5.127], [0.946, 4.693, 7.129], [3.569, 4.796, 11.58], [5.735, 0.092, 10.686], [6.876, 3.673, 9.05], [5.668, 2.308, 6.652], [5.981, 9.287, 11.674], [0.996, 3.501, 10.509], [7.638, 4.477, 6.168], [7.469, 4.713, 10.112], [6.969, 2.115, 9.537], [7.037, 1.801, 5.912], [3.736, 7.984, 8.947], [0.275, 1.743, 13.084], [10.462, 10.291, 9.689], [4.227, 7.091, 6.541], [0.634, 2.072, 6.72], [2.06, 8.692, 7.022], [8.509, 4.355, 13.439], [1.532, 7.882, 13.231], [9.973, 3.968, 10.359], [4.77, 9.283, 12.684], [0.931, 2.432, 11.719], [0.664, 7.995, 15.741], [10.15, 5.696, 7.152], [8.498, 5.962, 13.08], [1.544, 3.213, 7.458], [5.978, 0.838, 9.299], [6.539, 0.26, 5.535], [0.088, 8.867, 8.854], [5.784, 6.479, 8.517], [7.687, 3.846, 7.666], [4.573, 2.698, 7.778], [2.025, 7.83, 16.724], [4.93, 7.097, 9.728], [0.469, 8.68, 7.272], [9.09, 5.178, 6.027], [4.098, 5.98, 10.508], [5.279, 3.87, 8.692], [5.906, 7.998, 10.65], [10.352, 9.984, 6.496], [1.97, 4.724, 10.988], [8.999, 9.955, 12.399], [9.738, 0.863, 8.627], [8.933, 3.449, 14.793], [5.798, 6.813, 6.91], [9.009, 5.23, 10.138], [4.536, 1.378, 8.734], [9.944, 0.983, 7.026], [3.575, 8.362, 7.358], [3.112, 9.03, 16.389], [6.461, 5.6, 6.081], [10.385, 2.784, 14.278], [6.073, 9.755, 6.751], [4.233, 3.347, 11.57], [9.519, 5.755, 8.646], [6.605, 8.215, 6.6], [3.15, 3.108, 7.117], [6.627, 10.364, 8.167], [1.504, 2.949, 9.046], [10.481, 7.232, 6.755], [4.617, 1.416, 23.056], [4.366, 0.053, 19.08], [1.115, 8.137, 24.445], [1.112, 9.391, 22.862], [1.256, 0.036, 19.18], [6.363, 5.553, 23.345], [1.494, 7.811, 18.265], [1.117, 6.666, 23.058], [6.363, 4.178, 24.815], [8.111, 9.393, 22.863], [9.864, 5.554, 23.345], [4.616, 2.886, 24.447], [5.808, 0.366, 16.543], [1.234, 4.124, 20.71], [2.784, 1.442, 19.644], [7.655, 5.499, 18.992], [8.114, 6.669, 23.055], [4.41, 5.417, 19.195], [6.218, 3.076, 20.201], [1.118, 4.14, 22.865], [4.336, 7.945, 18.939], [6.551, 8.081, 20.043], [6.04, 6.622, 18.542], [4.841, 9.474, 17.412], [3.655, 4.512, 17.148], [2.866, 1.738, 24.873], [2.864, 4.179, 24.824], [5.524, 5.133, 16.952], [7.945, 4.264, 20.609], [9.86, 1.74, 24.873], [2.866, 6.99, 24.873], [6.287, 5.39, 21.301], [10.0, 1.206, 17.167], [2.779, 6.71, 19.519], [9.892, 4.969, 21.095], [6.364, 9.43, 24.821], [8.115, 1.421, 23.047], [4.614, 6.668, 23.054], [3.0, 0.141, 21.247], [9.862, 0.303, 23.346], [4.705, 4.123, 20.79], [6.363, 6.987, 24.872], [9.864, 6.989, 24.871], [4.62, 9.392, 22.86], [4.612, 4.141, 22.864], [2.864, 0.304, 23.345], [9.817, 8.185, 20.394], [3.066, 2.91, 20.98], [1.113, 1.416, 23.062], [4.654, 9.304, 20.693], [4.616, 8.137, 24.445], [0.954, 2.463, 19.672], [2.865, 9.43, 24.814], [8.114, 2.887, 24.441], [9.863, 1.197, 19.1], [6.314, 10.377, 21.251], [8.114, 4.145, 22.859], [6.369, 1.736, 24.87], [8.114, 8.138, 24.446], [9.863, 4.181, 24.817], [6.367, 0.301, 23.345], [2.804, 5.464, 21.235], [1.441, 0.817, 13.633], [0.923, 9.267, 20.72], [8.072, 9.311, 20.616], [8.77, 2.849, 19.454], [1.114, 2.889, 24.45], [8.298, 10.36, 18.96], [2.865, 5.551, 23.35], [9.859, 9.431, 24.818], [6.198, 8.004, 17.074], [3.716, 5.491, 13.0], [9.878, 0.18, 21.185], [9.892, 5.939, 17.765], [5.649, 3.795, 13.895], [9.718, 6.624, 13.974], [3.575, 3.5, 15.545], [8.242, 10.329, 15.988], [9.691, 9.141, 13.656], [6.812, 2.714, 17.601], [1.823, 1.528, 16.047], [1.503, 7.523, 10.863], [3.246, 0.876, 11.724], [2.667, 8.15, 20.874], [3.522, 2.741, 18.223], [1.597, 5.112, 18.96], [9.346, 1.007, 12.712], [4.646, 7.345, 14.339]]}, "structure_after_r2SCAN": {"cell_angstrom": [10.5, 10.5, 30.0], "elements": "O O O O O O O O O O Si O O Si O Si O Si Si Si O O Si O Si Si O O O O O O O O O Si Si Si Si O O O O Si Si Si Si O O O O O O Si O Si Si Si O Si Si O O O Si O O O O O O O O O Hf O O Hf O O O O Hf Hf O Hf Hf O O O O O O O Hf Hf Hf O O O Hf O O O O Hf O O O O O Hf Hf O O O O Hf O O O Hf Hf O O Hf Hf O O O Hf O Hf O O Hf Hf O Hf O Hf O O O O Ba Ba O O Ba O Ba Ba Ba Ba O O O O Ba", "tags": "1111110101100110011011001100011111101000000011001010110101000101010000002122121222221111211211111221122111122212122222112121221122222111112122111111111111111111", "positions_angstrom": [[7.57, 2.656, 14.858], [2.621, 7.034, 16.409], [9.243, 9.745, 10.752], [1.274, -0.022, 10.391], [6.957, 6.856, 13.172], [9.098, 4.588, 15.881], [4.453, 9.65, 6.888], [7.259, 9.748, 12.419], [8.537, 1.467, 6.44], [9.05, 6.341, 11.358], [0.067, 8.178, 13.972], [7.376, 3.233, 5.127], [0.946, 4.693, 7.129], [3.519, 4.858, 11.583], [5.642, 0.119, 10.666], [6.876, 3.673, 9.05], [5.668, 2.308, 6.652], [5.881, 9.32, 11.652], [0.987, 3.57, 10.472], [7.638, 4.477, 6.168], [7.464, 4.722, 10.1], [6.973, 2.113, 9.533], [7.037, 1.801, 5.912], [3.736, 7.984, 8.947], [0.117, 1.875, 12.95], [10.379, 10.272, 9.696], [4.227, 7.091, 6.541], [0.634, 2.072, 6.72], [2.06, 8.692, 7.022], [8.317, 4.619, 13.297], [1.412, 8.143, 13.164], [9.96, 4.036, 10.385], [4.622, 9.288, 12.599], [0.944, 2.498, 11.661], [0.376, 8.416, 15.59], [10.15, 5.696, 7.152], [8.384, 6.215, 12.962], [1.544, 3.213, 7.458], [5.978, 0.838, 9.299], [6.539, 0.26, 5.535], [0.088, 8.867, 8.854], [5.784, 6.479, 8.517], [7.687, 3.846, 7.666], [4.573, 2.698, 7.778], [1.76, 8.417, 16.498], [4.94, 7.109, 9.726], [0.469, 8.68, 7.272], [9.09, 5.178, 6.027], [4.149, 5.982, 10.514], [5.279, 3.87, 8.692], [5.902, 8.054, 10.607], [10.352, 9.984, 6.496], [1.962, 4.801, 10.894], [8.824, 10.128, 12.258], [9.738, 0.863, 8.627], [8.783, 3.701, 14.615], [5.798, 6.813, 6.91], [8.986, 5.285, 10.134], [4.536, 1.378, 8.734], [9.944, 0.983, 7.026], [3.575, 8.362, 7.358], [2.765, 9.653, 16.106], [6.461, 5.6, 6.081], [10.188, 2.98, 14.052], [6.073, 9.755, 6.751], [4.14, 3.393, 11.654], [9.519, 5.755, 8.646], [6.605, 8.215, 6.6], [3.15, 3.108, 7.117], [6.627, 10.364, 8.167], [1.504, 2.949, 9.046], [10.481, 7.232, 6.755], [4.337, 2.094, 22.596], [4.105, 0.752, 18.611], [0.835, 8.815, 23.986], [0.832, 10.069, 22.402], [1.036, 0.702, 18.768], [6.083, 6.23, 22.885], [1.226, 8.47, 18.041], [0.837, 7.343, 22.598], [6.083, 4.856, 24.355], [7.831, 10.071, 22.403], [9.584, 6.232, 22.885], [4.336, 3.563, 23.987], [5.425, 0.91, 16.013], [0.988, 4.75, 20.275], [2.55, 2.112, 19.32], [7.438, 6.107, 18.548], [7.834, 7.346, 22.595], [4.248, 6.132, 18.823], [6.065, 3.627, 20.052], [0.838, 4.818, 22.406], [4.121, 8.649, 18.632], [6.401, 8.715, 19.643], [5.874, 7.286, 18.303], [4.543, 10.05, 17.007], [3.369, 5.08, 16.993], [2.586, 2.416, 24.413], [2.584, 4.857, 24.364], [5.182, 5.58, 16.454], [7.692, 4.926, 20.216], [9.58, 2.417, 24.413], [2.586, 7.667, 24.413], [5.986, 6.051, 20.8], [9.717, 1.663, 16.796], [2.589, 7.358, 19.158], [9.662, 5.636, 20.623], [6.084, 10.107, 24.361], [7.835, 2.099, 22.587], [4.334, 7.346, 22.594], [2.752, 0.782, 20.801], [9.582, 0.981, 22.886], [4.421, 4.646, 20.302], [6.083, 7.664, 24.412], [9.584, 7.667, 24.411], [4.34, 10.07, 22.4], [4.332, 4.818, 22.404], [2.584, 0.981, 22.885], [9.523, 8.856, 19.956], [2.681, 3.504, 20.744], [0.833, 2.094, 22.602], [4.373, 10.001, 20.278], [4.336, 8.815, 23.985], [0.775, 3.161, 19.06], [2.585, 10.108, 24.354], [7.834, 3.565, 23.982], [9.622, 1.848, 18.708], [6.026, 11.051, 20.785], [7.834, 4.823, 22.4], [6.089, 2.414, 24.41], [7.834, 8.815, 23.986], [9.583, 4.858, 24.357], [6.087, 0.978, 22.885], [2.534, 6.084, 20.788], [1.197, 0.906, 13.591], [0.671, 9.866, 20.247], [7.828, 10.018, 20.203], [8.558, 3.506, 19.069], [0.834, 3.567, 23.99], [7.931, 11.118, 18.553], [2.585, 6.229, 22.89], [9.579, 10.108, 24.358], [5.921, 8.577, 16.714], [3.554, 5.618, 12.97], [9.627, 0.846, 20.705], [9.697, 6.352, 17.355], [5.344, 3.824, 14.066], [9.617, 6.859, 13.858], [3.12, 3.777, 15.618], [7.982, 10.722, 15.693], [9.534, 9.385, 13.516], [6.38, 2.935, 17.564], [1.539, 1.764, 15.899], [1.544, 7.553, 10.88], [3.144, 0.883, 11.802], [2.41, 8.789, 20.518], [3.754, 3.595, 18.427], [1.526, 5.675, 18.499], [9.201, 1.191, 12.46], [4.644, 7.431, 14.357]]}, "run_times": ["melt and quench of 2 cells with the learned potential PET-MAD, 64 runs (160 atoms): 2,282 to 7,462 s each on 4 vCPUs (AMD EPYC, Intel Xeon).", "r²SCAN relaxation, 126 runs (160 atoms): 100 to 864 s each on 16 vCPUs (AMD EPYC, Intel Xeon).", "HSE06 single point, 4 runs (160 atoms): 441 to 710 s each on 16 vCPUs (AMD EPYC, Intel Xeon)."]}